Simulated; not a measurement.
{"material": "amorphous SiO₂/largely crystalline HfO₂ with an oxide layer of Pa, at 3.6×10¹⁴ cations/cm²", "family": "thinner and thicker dipole layers between amorphous silica and largely crystalline hafnia", "design": {"dopant": "Pa", "codopant": null, "share": 50, "cations": 4}, "added_cations_1e14_per_cm2": {"Pa": 3.63}, "method": "Learned potentials made this structure. NEP89 quenched the two films, and PET-MAD relaxed them, and then, with every mass set to 25 u, melted the middle of the stack at 5000 K, held it at 3200 K for 4.5 ps, cooled it to 1400 K in 9 ps and then to 100 K, and relaxed it. r²SCAN at 500 eV (PAW, Γ point, dipole correction) then relaxed it for up to 12 steps, towards 0.12 eV/Å. Atoms tagged 0 stayed where the potentials put them, and those tagged 2 moved as one body. The undoped stacks' and crystalline oxides' values were calculated beforehand in the DFT code, with the same PAW files. A threshold shift is the vacuum step of a blank, which is the same stack with a layer of HfO₂, less this stack's. The blank's layer has as many cations as this one. What HSE06 adds to the blank is taken from a blank with eight. No cell was tested for whether bonds still join the silica to the hafnia.", "check_against_measurements": "At this dose the method failed its check. With La, Al and Y, mean shifts from the blank were 0.165 V off, where predicting no shift gives 0.166, though the three came out in the measured order. From the stack with no layer, which wasn't the check's zero, they were 0.05 V off. The measured values were interpolated or scaled from other doses, and the other elements and quantities are unchecked at this one. No measured shift was compared for Pa.", "limits": "There is no silicon channel, gate metal or fixed charge, and the layer was put at the interface by hand. The potentials have no explicit long-range electrostatics. PET-MAD's energies favour large dipoles more than r²SCAN's do, so it probably exaggerates differences between layers. The slab's free faces can set its gap. The melt's height is fixed by an assumed volume for each oxide, which the added thickness mostly repeats.", "note": "This is one small glass. Its step scatters from glass to glass by 0.6 to 1.2 V, depending on the layer, so only the mean of many is a prediction. A state's shares are as the DFT code divides it among the atoms, and another division would give other shares.", "zero_of_the_shifts": "The blank only adds HfO₂ to HfO₂, which should shift nothing, yet its vacuum step lies 0.21 ± 0.05 V from that of the stack with no layer, for an unknown cause. So the zero of these shifts is unsure by about that much, and those from the blank were mostly more negative than the measured ones.", "threshold_shift_of_all_cells_V": {"mean": -0.233, "standard_error": 0.067, "cells": 126, "mean_from_the_stack_with_no_layer": -0.027}, "r2SCAN": {"vacuum_step_hafnia_less_silica_eV": -1.381, "slab_gap_eV": 2.925, "highest_filled_state_shares": {"O": 0.95, "Si": 0.0, "Hf": 0.05, "Pa": 0.0}, "lowest_empty_state_shares": {"O": 0.12, "Si": 0.0, "Hf": 0.01, "Pa": 0.88}, "threshold_shift_V": -0.291, "largest_force_left_eV_per_angstrom": 0.299, "dopants": {"Pa": {"effective_coordination_number": 5.49, "oxygen_bond_angstrom": 2.191, "share_of_its_oxygens_on_Si": 0.35, "share_of_its_oxygens_on_Hf": 0.65}}, "Si_O_Si_bridges": 44, "oxygens_on_one_Si": 8, "O_O_bonds": 0}, "structure_from_the_learned_potentials": {"cell_angstrom": [10.5, 10.5, 28.0], "elements": "O Si O O O O O O O O O O O Si Si Si O O Si Si O O O O Si Si O Si Si O Si O Si O O O O Si O Si Si O O O Si O O O O O Si O O O O O O O Si O Si O Si O O Si Si Si Si O O O Hf O O Hf Hf O O O O O O O O O O O O Hf O O O Hf O Hf O O O O O O Hf O Hf O O Hf Hf Hf O O Hf O O O Hf Hf O O O O Hf O Hf Hf O Hf O Hf O Hf O O Hf Hf O O O Hf O O O Hf Pa Pa O O O O O O O Pa O Pa O O", "tags": "01100111000100001100110111110001100100111000001010010110000111100011001111121122222111212221111211212221112211212222112211212122112221122211121211111111111111", "positions_angstrom": [[9.02, 7.674, 6.069], [9.858, 7.385, 11.341], [3.273, 7.691, 10.539], [6.569, 7.898, 8.679], [5.704, 0.952, 7.721], [2.724, 8.738, 12.77], [8.212, 10.377, 12.95], [2.729, 1.641, 9.847], [7.184, 9.766, 6.131], [5.627, 4.313, 5.503], [6.888, 3.154, 7.388], [0.965, 3.577, 12.016], [9.786, 10.264, 6.029], [10.114, 6.482, 6.407], [3.222, 9.884, 6.349], [6.782, 3.162, 5.76], [9.952, 8.014, 12.848], [3.446, 7.824, 15.0], [4.653, 4.762, 6.769], [9.652, 3.538, 6.044], [5.784, 6.255, 10.508], [0.641, 7.682, 10.414], [3.261, 10.345, 7.901], [5.782, 2.857, 9.737], [5.658, 5.869, 12.119], [1.983, 6.92, 9.91], [1.883, 9.819, 10.171], [0.149, 7.025, 14.001], [9.175, 4.836, 8.666], [6.327, 1.685, 5.269], [5.993, 0.391, 6.197], [7.364, 10.051, 10.318], [2.994, 9.143, 11.188], [0.166, 2.249, 5.902], [3.303, 5.57, 6.344], [9.652, 5.804, 14.429], [5.41, 5.811, 7.735], [2.508, 6.942, 6.761], [4.098, 10.331, 11.259], [5.798, 2.835, 11.36], [7.793, 8.771, 9.409], [2.224, 7.022, 8.354], [3.272, 8.268, 6.269], [9.987, 6.098, 7.999], [8.67, 9.215, 6.56], [1.891, 0.118, 5.728], [8.564, 7.805, 10.487], [4.352, 3.371, 7.605], [6.91, 1.745, 11.728], [10.084, 5.055, 5.597], [0.534, 0.724, 6.432], [9.942, 4.18, 9.913], [1.067, 7.062, 6.05], [1.628, 6.502, 13.533], [5.968, 4.265, 12.067], [8.748, 9.251, 8.181], [8.274, 3.358, 5.188], [9.363, 3.619, 7.627], [5.638, 2.512, 8.194], [4.33, 2.391, 11.857], [7.969, 0.553, 11.47], [4.176, 6.342, 12.736], [0.465, 4.719, 11.035], [4.597, 10.316, 5.629], [0.81, 0.624, 8.061], [6.348, 6.304, 8.935], [3.308, 1.286, 11.357], [3.08, 7.262, 13.524], [2.168, 0.381, 8.951], [7.698, 5.417, 8.93], [2.067, 3.395, 17.293], [1.806, 5.391, 10.387], [0.205, 7.542, 17.337], [3.644, 1.131, 15.612], [7.241, 9.354, 19.06], [1.988, 0.776, 22.379], [1.929, 10.173, 18.696], [0.171, 6.12, 18.857], [3.737, 7.175, 22.811], [3.736, 9.982, 22.752], [7.235, 9.984, 22.76], [7.238, 1.925, 22.81], [3.737, 4.733, 22.757], [3.581, 0.829, 18.684], [7.257, 3.588, 18.997], [3.77, 6.106, 18.734], [8.977, 4.779, 20.803], [1.429, 0.753, 16.844], [8.986, 7.501, 20.996], [8.986, 0.779, 22.382], [5.486, 10.027, 20.798], [2.046, 8.88, 17.071], [5.439, 6.362, 16.721], [5.355, 10.034, 18.579], [0.225, 8.8, 19.08], [1.987, 6.027, 22.384], [2.159, 1.084, 12.495], [8.913, 6.56, 16.972], [8.976, 10.028, 20.798], [4.919, 9.102, 16.931], [7.235, 4.735, 22.765], [5.486, 4.779, 20.803], [5.488, 0.778, 22.383], [7.322, 4.361, 15.497], [5.52, 5.052, 18.649], [3.668, 8.772, 19.141], [3.737, 1.923, 22.81], [0.238, 3.364, 21.284], [0.213, 2.359, 17.525], [1.976, 4.967, 18.638], [1.985, 4.775, 20.801], [8.726, 1.481, 17.951], [3.739, 8.613, 21.281], [1.988, 2.248, 20.992], [5.487, 7.5, 20.998], [1.984, 10.024, 20.796], [3.722, 7.509, 17.192], [8.874, 5.152, 18.669], [0.235, 9.983, 22.749], [0.238, 7.175, 22.81], [0.402, 0.05, 14.301], [0.36, 0.903, 19.046], [0.238, 8.612, 21.28], [1.881, 6.346, 17.062], [7.237, 3.368, 21.287], [9.08, 10.232, 18.756], [7.238, 7.177, 22.812], [3.738, 3.364, 21.283], [0.256, 3.622, 19.147], [7.224, 2.611, 17.093], [0.239, 1.924, 22.809], [8.986, 6.029, 22.387], [5.489, 2.251, 20.998], [9.468, 1.065, 11.111], [9.25, 3.911, 14.913], [5.488, 6.028, 22.388], [8.987, 2.252, 20.996], [0.236, 4.733, 22.755], [0.22, 2.626, 15.23], [3.883, 2.366, 17.433], [3.792, 3.588, 19.166], [1.987, 7.498, 20.994], [9.198, 3.798, 17.056], [7.237, 8.618, 21.284], [2.336, 10.193, 15.225], [7.157, 6.499, 15.425], [9.986, 5.818, 11.732], [9.003, 3.006, 13.181], [5.369, 3.683, 17.093], [9.425, 9.421, 16.935], [7.326, 8.536, 15.171], [7.162, 6.129, 18.901], [0.244, 8.024, 15.257], [8.771, 10.067, 14.985], [7.98, 1.462, 15.475], [0.109, 1.801, 12.822], [5.854, 1.254, 17.639], [6.665, 6.441, 13.264]]}, "structure_after_r2SCAN": {"cell_angstrom": [10.5, 10.5, 28.0], "elements": "O Si O O O O O O O O O O O Si Si Si O O Si Si O O O O Si Si O Si Si O Si O Si O O O O Si O Si Si O O O Si O O O O O Si O O O O O O O Si O Si O Si O O Si Si Si Si O O O Hf O O Hf Hf O O O O O O O O O O O O Hf O O O Hf O Hf O O O O O O Hf O Hf O O Hf Hf Hf O O Hf O O O Hf Hf O O O O Hf O Hf Hf O Hf O Hf O Hf O O Hf Hf O O O Hf O O O Hf Pa Pa O O O O O O O Pa O Pa O O", "tags": "01100111000100001100110111110001100100111000001010010110000111100011001111121122222111212221111211212221112211212222112211212122112221122211121211111111111111", "positions_angstrom": [[9.02, 7.674, 6.069], [9.841, 7.33, 11.24], [3.303, 7.662, 10.491], [6.569, 7.898, 8.679], [5.704, 0.952, 7.721], [2.613, 8.641, 12.669], [7.983, 10.273, 12.86], [2.692, 1.61, 9.905], [7.184, 9.766, 6.131], [5.627, 4.313, 5.503], [6.888, 3.154, 7.388], [1.062, 3.51, 11.915], [9.786, 10.264, 6.029], [10.114, 6.482, 6.407], [3.222, 9.884, 6.349], [6.782, 3.162, 5.76], [9.92, 7.904, 12.745], [3.356, 7.72, 14.807], [4.653, 4.762, 6.769], [9.652, 3.538, 6.044], [5.817, 6.241, 10.51], [0.648, 7.645, 10.36], [3.261, 10.345, 7.901], [5.713, 2.867, 9.739], [5.683, 5.854, 12.119], [1.997, 6.884, 9.893], [1.872, 9.777, 10.122], [0.15, 6.835, 13.781], [9.175, 4.836, 8.666], [6.327, 1.685, 5.269], [5.993, 0.391, 6.197], [7.258, 10.037, 10.234], [2.978, 9.106, 11.118], [0.166, 2.249, 5.902], [3.303, 5.57, 6.344], [9.761, 5.601, 14.306], [5.41, 5.811, 7.735], [2.508, 6.942, 6.761], [4.071, 10.292, 11.278], [5.744, 2.83, 11.359], [7.772, 8.767, 9.378], [2.224, 7.022, 8.354], [3.272, 8.268, 6.269], [9.987, 6.098, 7.999], [8.67, 9.215, 6.56], [1.891, 0.118, 5.728], [8.549, 7.797, 10.429], [4.352, 3.371, 7.605], [6.843, 1.719, 11.678], [10.084, 5.055, 5.597], [0.534, 0.724, 6.432], [9.983, 4.114, 9.854], [1.067, 7.062, 6.05], [1.615, 6.308, 13.233], [5.986, 4.243, 12.076], [8.748, 9.251, 8.181], [8.274, 3.358, 5.188], [9.363, 3.619, 7.627], [5.638, 2.512, 8.194], [4.29, 2.362, 11.897], [7.851, 0.496, 11.406], [4.142, 6.245, 12.598], [0.504, 4.666, 10.968], [4.597, 10.316, 5.629], [0.81, 0.624, 8.061], [6.348, 6.304, 8.935], [3.272, 1.242, 11.416], [3.022, 7.111, 13.348], [2.168, 0.381, 8.951], [7.698, 5.417, 8.93], [1.86, 3.255, 16.795], [1.837, 5.352, 10.336], [0.055, 7.382, 16.961], [3.561, 0.634, 15.183], [7.14, 9.115, 18.672], [1.806, 0.576, 21.941], [1.782, 10.06, 18.304], [-0.037, 5.919, 18.461], [3.555, 6.975, 22.372], [3.555, 9.782, 22.313], [7.054, 9.784, 22.321], [7.056, 1.726, 22.371], [3.555, 4.533, 22.318], [3.512, 0.605, 18.274], [7.04, 3.389, 18.6], [3.536, 5.902, 18.515], [8.795, 4.58, 20.365], [1.473, 0.734, 16.504], [8.804, 7.301, 20.557], [8.804, 0.579, 21.943], [5.304, 9.828, 20.36], [1.953, 8.776, 16.739], [4.838, 5.826, 16.313], [5.282, 9.751, 18.168], [0.085, 8.635, 18.688], [1.805, 5.827, 21.945], [2.112, 0.963, 12.545], [8.75, 6.52, 16.664], [8.794, 9.828, 20.359], [5.252, 8.338, 16.772], [7.053, 4.535, 22.326], [5.304, 4.579, 20.364], [5.306, 0.578, 21.945], [7.09, 4.554, 15.414], [5.153, 4.707, 18.174], [3.513, 8.604, 18.705], [3.555, 1.723, 22.371], [0.056, 3.164, 20.845], [0.047, 2.212, 17.064], [1.762, 4.75, 18.244], [1.803, 4.575, 20.363], [8.55, 1.063, 17.087], [3.557, 8.413, 20.842], [1.806, 2.049, 20.554], [5.305, 7.3, 20.56], [1.802, 9.824, 20.358], [3.487, 7.272, 16.974], [8.647, 5.01, 18.215], [0.053, 9.783, 22.311], [0.056, 6.975, 22.371], [0.065, -0.008, 14.106], [0.118, 0.748, 18.58], [0.056, 8.412, 20.841], [1.73, 6.161, 16.737], [7.055, 3.169, 20.848], [8.966, 10.018, 18.318], [7.057, 6.977, 22.374], [3.556, 3.164, 20.845], [0.098, 3.412, 18.711], [6.947, 2.467, 16.698], [0.057, 1.724, 22.37], [8.804, 5.829, 21.948], [5.308, 2.051, 20.559], [9.378, 0.952, 11.093], [8.826, 3.878, 14.576], [5.306, 5.828, 21.949], [8.805, 2.052, 20.557], [0.054, 4.533, 22.316], [-0.159, 2.495, 14.866], [3.516, 1.997, 16.866], [3.531, 3.338, 18.707], [1.805, 7.298, 20.556], [8.978, 3.616, 16.731], [7.055, 8.418, 20.845], [2.021, 9.896, 14.78], [6.689, 6.649, 15.626], [9.977, 5.754, 11.617], [8.983, 3.146, 12.745], [5.057, 3.262, 16.649], [9.421, 9.21, 16.528], [7.274, 8.65, 15.042], [6.805, 5.901, 18.076], [0.5, 7.876, 14.966], [8.396, 10.318, 14.906], [7.607, 1.888, 14.859], [0.028, 1.838, 12.677], [5.818, 0.833, 17.085], [6.56, 6.472, 13.334]]}, "run_times": ["melt and quench of 2 cells with the learned potential PET-MAD, 64 runs (158 atoms): 2,570 to 5,644 s each on 4 vCPUs (AMD EPYC, Intel Xeon).", "r²SCAN relaxation, 128 runs (158 atoms): 248 to 4,506 s each on 16 vCPUs (AMD EPYC, Intel Xeon).", "HSE06 single point, 4 runs (158 atoms): 393 to 903 s each on 16 vCPUs (AMD EPYC, Intel Xeon)."]}